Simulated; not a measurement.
{"formula": "FeNi2", "space_group": "Immm", "property": "magnetic ground state among collinear orders", "method": {"name": "r²SCAN", "program": "dft", "known_error": "On metals of V to Ni other than oxides and halides in our tests, it told rightly whether a magnet has a net moment or is an antiferromagnet in 82 of 96, made strong magnets' net moments 14% too large on average, and gave moments to 13 of 22 that have no magnetic order. Its competing phases and elements may have used one too. Put on one zero, their energies agreed within 0.13 meV per atom in nine of ten, but about one magnetic run in fifty ended in another state."}, "notes": ["The moments are spins alone, and a site's is that within a sphere whose radius is about 0.4 of its atom's shortest bond.", "Moments that are too large can reverse the polarisation's sign, as they do in iron.", "r²SCAN puts the magnetic metals Cr, Fe and Co too low in energy beside many of their compounds, so one that has been made can seem unstable, most of all where that element is among its competing phases.", "In our tests r²SCAN made most magnetic metals' net moments too large, a few by over half. A weak moment can be several times too large, and even a large one may not be real."], "caution": "Some of these results are doubtful; see the notes after them.", "structure": {"cell": {"a": 2.524, "b": 3.425, "c": 7.596}, "sites": [["Fe", "2a", 0, 0, 0], ["Ni", "4i", 0, 0, 0.333]], "relaxed_in": "r²SCAN", "starting_structure": "a calculated one from the Alexandria database"}, "values": {"magnetic_order": "ferromagnetic", "kind_of_order_is_decided_in_this_method": true, "net_moment_μB_per_formula_unit": 4.21, "magnetisation_T": 1.5, "site_moments_μB": {"Fe": 3.03, "Ni": 0.71}, "spin_polarisation_at_fermi_level_percent": -55, "list_of_orders": [{"order": "parallel spins", "energy_meV_per_magnetic_atom": 0}, {"order": "spins opposed in none of the Fe–Fe pairs at 2.52 Å, none at 3.43 Å and half at 4.35 Å", "energy_meV_per_magnetic_atom": 36}, {"order": "spins opposed in none of the Fe–Fe pairs at 2.52 Å, none at 3.43 Å and all at 4.35 Å", "energy_meV_per_magnetic_atom": 66}, {"order": "spins opposed in half of the Fe–Fe pairs at 2.52 Å, none at 3.43 Å and 1/4 at 4.35 Å", "energy_meV_per_magnetic_atom": 75}, {"order": "spins opposed in all of the Fe–Fe pairs at 2.52 Å, none at 3.43 Å and half at 4.35 Å", "energy_meV_per_magnetic_atom": 122}]}, "measured": ["Measured on FeNi2 (alloy, Fm-3m): saturation moment per atom 1.444 μB (2 K, SQUID)."], "ground_state": {"method": "r²SCAN", "program": "dft", "energy_above_hull_meV_per_atom": 37}, "notes_on_the_results": {"notes": ["By their coarse meshes of k-points, the list's energies can be several meV off.", "The polarisation is averaged over about 0.1 eV, and is negative since it favours the minority spin.", "Another structure of this formula, one from Alexandria in space group I4_1/amd, lies 22 meV per atom below the crystal.", "This is the lowest state found from 11 collinear starts. The list's distances and energies, per Fe or Ni atom, are from rougher runs with fewer k-points, on the structure relaxed from parallel spins. With the two compared states relaxed and with the full k-points, the best other state of short period lies 61 meV per Fe or Ni atom higher. An order that turns over less often, as with two layers up and two down, lies closer to parallel spins, at +36 meV per Fe or Ni atom in the rougher runs, but isn't counted as the best other state. The list leaves out further states, from +104 up."]}}